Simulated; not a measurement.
{"formula": "Cs2W3O9(TeO3)", "space_group": "P6_3", "property": "relaxed structure and ground state", "method": {"name": "r²SCANh", "program": "dft", "in_general": "The crystal is relaxed with density functional theory in a plane-wave PAW code, using r²SCANh, a hybrid of r²SCAN with a tenth of exact exchange, with spin. DFT starts from a learned potential's guess (PET-MAD or PET-OMat) where that lies near the starting structure, and from the starting structure too where the guess goes far. A few collinear magnetic orders are tried wherever a moment survives, and the relaxation keeps the starting symmetry unless such an order lowers it. All this is at 0 K, for perfectly ordered crystals, without zero-point energy, spin–orbit coupling, a Hubbard U or long-range dispersion forces. Here r²SCAN relaxes each crystal first and searches its magnetic orders. r²SCANh then relaxes it again on a coarser k-mesh, and its energy is corrected to the usual mesh by the change that r²SCAN shows between the two. That leaves an error of about 2 meV per atom in an insulator, and up to 20 in a metal. Where both functionals give a crystal no moments and a gap of over 0.15 eV, and r²SCAN shows that the coarser mesh displaces its structure, that is corrected in the same way."}, "structure": {"cell": {"a": 7.319, "c": 12.551}, "sites": [["Cs", "2b", "1/3", "2/3", 0], ["Cs", "2b", "1/3", "2/3", 0.3615], ["W", "6c", 0.1465, 0.3382, 0.6668], ["Te", "2a", 0, 0, 0.4321], ["O", "6c", 0.09, 0.5482, 0.6302], ["O", "6c", 0.1218, 0.2481, 0.1748], ["O", "6c", 0.1271, 0.8665, 0.5032], ["O", "6c", 0.1927, 0.3864, 0.8022]], "relaxed_in": "r²SCANh", "starting_structure": "a measured one from the Crystallography Open Database", "before_relaxation": {"space_group": "P6_3", "cell": {"a": 7.328, "c": 12.408}, "sites": [["Cs", "2b", "1/3", "2/3", 0], ["Cs", "2b", "1/3", "2/3", 0.3569], ["W", "6c", 0.1459, 0.3387, 0.6635], ["Te", "2a", 0, 0, 0.4269], ["O", "6c", 0.0883, 0.5483, 0.6253], ["O", "6c", 0.1226, 0.2493, 0.1731], ["O", "6c", 0.1284, 0.8664, 0.4988], ["O", "6c", 0.1942, 0.39, 0.8012]]}}, "values": {"volume_Å3_per_atom": 16.17, "density_g_per_cm3": 6.49, "formation_energy_eV_per_atom": -2.16, "band_gap_eV": 3.96, "least_direct_gap_eV": 3.96, "magnetic_order": "none"}, "measured": ["Measured at an unlisted temperature: a = 7.328 Å and c = 12.408 Å (Zhao et al., Crystal Growth & Design, 2015; COD 4513481). The relaxed volume is 0.9% larger. In the measured cell, the relaxed fractional coordinates put every atom within 0.04 Å of its measured place."], "notes_on_the_results": {"notes": ["Relaxed Cs₂W₃O₉(TeO₃): space group P6_3, 36 atoms in the primitive cell, 16.17 Å³ per atom, 6.49 g/cm³", "Neighbours: Cs1 has 15 O at 3.05 to 3.71 Å. Cs2 has 15 O (3 at 3.13 and 12 at 3.54 to 3.75 Å) [3 more O at 3.95 Å]. W has 6 O at 1.73 to 2.12 Å [WO₆ octahedron, uneven bonds, angles 80 to 100°]. Te has 3 O at 1.88 Å [TeO₃ trigonal pyramid]. O1 has 2 W at 1.84 and 2.02 Å (139° apart) and 1 Cs at 3.14 Å. O2 has 2 W at 1.83 and 2.03 Å (150° apart) and 2 Cs at 3.44 and 3.54 Å. O3 has 1 Te at 1.88 Å, 1 W at 2.12 Å (Te–O–W 132°) and 3 Cs (1 at 3.13, 1 at 3.67 and 1 at 3.71 Å). O4 has 1 W at 1.73 Å and 3 Cs (1 at 3.05 and 2 at 3.75 Å). The shortest W–W distance is 3.62 Å.", "Formation energy: −2.160 eV per atom, from bcc Cs (space group Im-3m), bcc W (space group Im-3m), trigonal Te (space group P3_121) and O₂ molecules.", "Magnetism: no moments.", "r²SCAN had relaxed the crystal to 16.26 Å³ per atom.", "Band gap (r²SCANh): 3.96 eV, direct, at Γ. On this structure r²SCAN's gap is 3.24 eV, and direct."]}, "run_times": {"this_calculation": ["The learned potential PET-MAD, first guess at the structure, which DFT may not use (36 atoms): 14 s on 4 vCPUs (Intel Xeon).", "r²SCAN single point, 2 runs (36 atoms, 18 k-points): 34 s and 1.8 min (spin-polarised) on 4 vCPUs (Intel Xeon).", "r²SCAN single point, 2 runs (36 atoms, 75 k-points): 14 to 15 s each on 16 vCPUs (AMD EPYC).", "r²SCAN relaxation (36 atoms, 18 k-points, 7 steps): 29 s on 16 vCPUs (Intel Xeon).", "r²SCANh relaxation (36 atoms, 18 k-points, 6 steps): 99 s on 16 vCPUs (AMD EPYC).", "r²SCAN single point with band energies, 2 runs (36 atoms, 32 k-points): 11 s (bands at 8 k-points) and 14 s (bands at 24 k-points) on 16 vCPUs (AMD EPYC).", "r²SCANh single point with band energies (36 atoms, 18 k-points, bands at 1 k-point): 2.1 min on 16 vCPUs (Intel Xeon).", "Together these used 93 vCPU-minutes."]}}